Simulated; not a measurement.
{"formula": "LaBiSe3", "space_group": "Cmcm", "property": "refractive index and optical absorption", "method": {"name": "r²SCAN with spin–orbit coupling, by independent particles, with the shift that would give HSE06's gap without the coupling, and without excitons, local fields or phonons", "program": "dft", "known_error": "In our tests it missed 15 measured gaps of compounds of Tl, Pb or Bi by 0.4 eV on average, mostly too low, and eight refractive indices were 4% too high."}, "notes": ["Each transition is smeared by 0.1 eV, which limits how well an onset is placed.", "r²SCAN misplaces the f levels of La, so the transitions from or to them are unreliable.", "The remaining notes are on the crystal's structure and ground state.", "The ground state's two gaps alone don't show whether spin–orbit coupling has inverted the bands.", "Without spin–orbit coupling, the gap in r²SCAN+rVV10 of a compound of Pb, Bi or Po can be far wider than the real one, as it is in PbTe and Bi₂Te₃.", "With spin–orbit coupling a gap in r²SCAN+rVV10 is usually too narrow, unless the bands are inverted, so it needn't be nearer the real one than the gap without."], "values": {"refractive_index_at_long_wavelengths": 3.64, "electronic_permittivity": 13.2, "refractive_index_at_589_nm": 4.34, "refractive_index_at_589_nm_by_polarisation": {"along a": 4.52, "along b": 4.7, "along c": 3.75}, "birefringence_at_long_wavelengths": 0.253, "birefringence_at_589_nm": 0.955, "abbe_number": null, "onset_of_direct_absorption_at_1_per_μm_eV": 0.71, "onset_above_band_gap_eV": 0.2, "onset_of_direct_absorption_at_10_per_μm_eV": 1.73, "direct_absorption_at_589_nm_per_μm": 24, "efficiency_of_an_ideal_solar_cell_0.5_μm_thick_by_direct_absorption_percent": 13.0}, "structure": {"cell": {"a": 4.148, "b": 13.474, "c": 10.15}, "sites": [["La", "4c", 0, 0.2486, 0.25], ["Bi", "4a", 0, 0, 0], ["Se", "4c", 0, 0.9067, 0.25], ["Se", "8f", 0, 0.3501, 0.5578]], "relaxed_in": "r²SCAN+rVV10", "starting_structure": "a calculated one, made by putting other elements into a structure from the Materials Project or the Crystallography Open Database and relaxing it with the learned potential PET-OMat"}, "ground_state": {"method": "r²SCAN+rVV10", "program": "dft", "energy_above_hull_meV_per_atom": 28, "magnetic_order": "none"}, "notes_on_the_results": {"notes": ["Every transition is moved up by 0.22 eV, which without the coupling would make the least direct gap 1.39 eV, as in HSE06. The coupling narrows r²SCAN's least direct gap by 0.88 eV, to 0.30 eV, which the shift makes 0.52 eV. It narrows r²SCAN's band gap by 0.84 eV, and the same change turns the 1.34 eV in HSE06 into 0.51 eV.", "The polarisations' onsets lie close together: their spread, from where one reaches 1 per μm to where all do, is 0.01 eV.", "Up to 8 eV, the mean ε₂, smoothed by 0.1 eV, has a peak of 16 at 3.4 eV.", "Light of 589 nm lies above the direct gap, so the index there is the real part of a complex one, which we haven't tested and which can change fast with the wavelength. The mean index doesn't rise from 656 nm to 486, where it is 4.30 and 3.90, so it has no Abbe number.", "Sunlight (AM1.5G) offers 66.6 mA/cm² above the band gap of 0.51 eV, of which a film 500 nm thick on a mirror, with no reflection at its front, absorbs 57.7. With only the radiative loss of a perfect absorber with that gap, a film's efficiency would be 13.0%.", "Without the coupling, by the same functional and shift, absorption would reach 1 per μm at 1.64 eV, which is 0.30 eV above its band gap of 1.34 eV; the spread between polarisations would be 0.29 eV; at 589 nm the absorption would be 5.4 per μm and the index 4.13; a film's efficiency would be 25.4%.", "The remaining notes are on the crystal's structure and ground state.", "Another structure of this formula, one from Alexandria in space group Pnma, lies 6 meV per atom below the crystal."]}, "run_times": {"this_property": ["r²SCAN single point, 2 runs (10 atoms): 9 s (48 k-points) and 20 s (144 k-points) on 4 vCPUs (Intel Xeon).", "r²SCAN single point with band energies, 3 runs (10 atoms, 48 k-points): from 6 s (bands at 7 k-points) to 24 s (bands at 67 k-points) on 4 vCPUs, summing to 39 s.", "HSE06 single point with band energies (10 atoms, 81 k-points, bands at 6 k-points): 28 s on 16 vCPUs (AMD EPYC).", "r²SCAN+SOC single point with band energies (10 atoms, 48 k-points, with a search for the band edges over many further k-points): 21 s on 16 vCPUs (Intel Xeon).", "r²SCAN+SOC ground state and band symmetries (10 atoms, 72 k-points): 92 s on 16 vCPUs (Intel Xeon).", "r²SCAN+SOC single point with independent-particle optics (10 atoms, 96 k-points, 2,592-point k-mesh for the optics, 298 bands): 16 min on 16 vCPUs (Intel Xeon).", "r²SCAN single point with independent-particle optics (10 atoms, 96 k-points, 2,592-point k-mesh for the optics, 149 bands): 2.9 min on 16 vCPUs (Intel Xeon).", "r²SCAN single point with independent-particle optics (10 atoms, 81 k-points, 149 bands, k·p interpolation between the k-points): 2.7 min on 4 vCPUs (Intel Xeon).", "Together these used 6.0 vCPU-hours."]}}